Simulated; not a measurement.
{"material": "monolayer MoTe₂ on Os(0001)", "family": "contacts to monolayer semiconductors", "design": {"channel": "MoTe2", "contact": "Os", "face": null}, "system": "monolayer MoTe₂ on Os(0001)", "channel": "MoTe₂", "contact": "Os", "contact_structure": "hcp", "contact_face": "(0001)", "method": "One unstrained sheet on a slab of the contact, relaxed in r²SCAN+rVV10 by our DFT code, with 0.1 eV of Gaussian smearing, from a structure that the learned potential PET-MAD had chosen and relaxed. The free sheet's HSE06 band edges, with spin–orbit shifts from r²SCAN in VASP, are placed by the electrostatic potential at the sheet's innermost atoms. The values are the cells' weighted mean.", "check_against_measurements": {"summary": "Against published spectra of 18 monolayers on clean conductors (such as those of Bruix et al.), hole barriers were 0.20 eV off (root mean square, and 0.64 at worst), and the change from one channel to another 0.13 eV off, while three monolayer transistors' electron barriers (Xing et al. and Liu et al.) were 0.16 to 0.63 eV under the calculated ones. The change from one contact to another is much less sure: in those spectra it was 0.23 eV off, no better than predicting no change (0.20), and in devices, mostly of thicker flakes that were calculated as one sheet, it was 0.34 eV off against 0.42, a gain that rests on one laboratory's series, with only 5 of 14 large calculated changes measured at half their size or more. One more measured contact gave no result, as its relaxation didn't settle. A later comparison, with one spectrum each of MoSSe, WSSe, PtTe₂, phosphorene, arsenene and PbI₂ (such as that of Sakano et al.), was worse: their hole barriers were 0.38 eV off (0.73 for phosphorene), and a change of channel 0.41 eV, against 0.73 for predicting none. Beyond those, only the dichalcogenides of Mo and W, PtSe₂, InSe and GaSe were compared. The other properties, the metallic compounds and most of the other contacts weren't.", "properties": {"electron barrier": {"bar": "missed, with an error of 0.23 eV in a change of contact in spectra, against 0.20 for predicting no change, though it met the bar in devices and, over all the spectra, for a change of channel", "least_change_taken_as_resolved": "0.45 eV"}, "hole barrier": {"bar": "missed, with an error of 0.23 eV in a change of contact in spectra, against 0.20 for predicting no change, though it met the bar in devices and, over all the spectra, for a change of channel", "least_change_taken_as_resolved": "0.45 eV"}}, "failed": {"a barrier's change between two contacts, against spectra": "an error in a change of 0.23 eV, against a bar of 0.40 and 0.20 for predicting no change, though it beat that against devices"}}, "limits": "This is an ideal, clean and static contact to an undoped sheet, unlike a metal that is evaporated straight onto one. The free sheet's edges are moved rigidly, which leaves out the contact's screening of the gap and the mixing of their states. Barriers read from transistors can be far lower. Only pure Fe, Co and Ni have spin, and no charge density wave is looked for. The sheet can shift one thin slab's work function by up to about 0.3 eV.", "caution": "Some of these results are doubtful; see the notes after them.", "definitions": "The electron barrier is the sheet's conduction edge less the Fermi level, and the hole barrier the Fermi level less its valence edge. The spacing is between the two facing planes of atoms. The work of separation parts the two without letting either relax.", "free_sheet": {"structure": "2H", "lattice_A": [3.539, 3.539], "ionisation_energy_eV": 5.079, "electron_affinity_eV": 3.703}, "values": {"electron_barrier_eV": 0.733, "hole_barrier_eV": 0.643, "work_function_of_slab_underside_eV": 5.488, "vacuum_level_change_on_adding_sheet_eV": -1.133, "rigid_work_of_separation_J_per_m2": 1.487, "spacing_between_outer_planes_A": 2.589}, "cells": [{"contact_thickness": "5 planes", "contact_strains": [-0.0104, -0.0104], "area_A2": 75.92, "weight": 0.5, "values": {"electron_barrier_eV": 0.722, "hole_barrier_eV": 0.654, "work_function_of_slab_underside_eV": 5.468, "vacuum_level_change_on_adding_sheet_eV": -1.121, "rigid_work_of_separation_J_per_m2": 1.439, "spacing_between_outer_planes_A": 2.602}, "largest_force_eV_per_A": 0.028, "structure_from_learned_potential": {"cell_A": [[-1.769, 9.194, 0.0], [-7.078, -6.129, 0.0], [0.0, 0.0, 28.907]], "symbols": ["Mo", "Te", "Te", "Mo", "Te", "Te", "Mo", "Te", "Te", "Mo", "Te", "Te", "Mo", "Te", "Te", "Mo", "Te", "Te", "Mo", "Te", "Te", "Os", "Os", "Os", "Os", "Os", "Os", "Os", "Os", "Os", "Os", "Os", "Os", "Os", "Os", "Os", "Os", "Os", "Os", "Os", "Os", "Os", "Os", "Os", "Os", "Os", "Os", "Os", "Os", "Os", "Os", "Os", "Os", "Os", "Os", "Os", "Os", "Os", "Os", "Os", "Os", "Os", "Os", "Os", "Os", "Os", "Os", "Os", "Os", "Os", "Os", "Os", "Os", "Os", "Os", "Os", "Os", "Os", "Os", "Os", "Os"], "positions_A": [[-6.229, -3.569, 20.024], [-6.24, -1.545, 21.839], [-6.176, -1.504, 18.233], [-8.0, -0.532, 20.038], [-8.006, 1.508, 21.839], [-7.948, 1.505, 18.241], [-4.455, -0.486, 20.096], [-4.463, 1.538, 21.907], [-4.459, 1.54, 18.316], [-6.222, 2.546, 20.096], [-6.242, 4.619, 21.844], [-6.238, 4.544, 18.234], [-0.896, -0.485, 20.041], [-0.901, 1.54, 21.843], [-0.972, 1.58, 18.247], [-2.713, 2.564, 20.102], [-2.714, 4.628, 21.843], [-2.751, 4.578, 18.252], [-4.491, 5.638, 20.042], [-4.431, 7.677, 21.839], [-4.454, 7.733, 18.251], [0.004, 0.002, 15.569], [-0.884, 4.591, 15.569], [-1.744, 2.032, 15.609], [-2.654, -0.532, 15.61], [-3.545, -3.062, 15.569], [-2.655, 6.639, 15.562], [-3.522, 4.097, 15.611], [-4.425, 1.531, 15.646], [-5.329, -1.039, 15.605], [-6.192, -3.576, 15.549], [-6.198, 3.6, 15.605], [-7.095, 1.03, 15.609], [-1.18, -1.022, 13.493], [-2.064, 3.576, 13.493], [-2.949, 1.022, 13.493], [-3.834, -1.532, 13.493], [-4.718, -4.086, 13.493], [-3.834, 5.619, 13.493], [-4.718, 3.065, 13.493], [-5.603, 0.511, 13.493], [-6.488, -2.043, 13.493], [-0.295, 1.532, 13.493], [-7.372, 2.554, 13.493], [-1.18, 6.129, 13.493], [0.0, 0.0, 11.294], [-0.885, 4.597, 11.294], [-1.769, 2.043, 11.294], [-2.654, -0.511, 11.294], [-3.539, -3.065, 11.294], [-2.654, 6.64, 11.294], [-3.539, 4.086, 11.294], [-4.424, 1.532, 11.294], [-5.308, -1.022, 11.294], [-6.193, -3.576, 11.294], [-6.193, 3.576, 11.294], [-7.078, 1.022, 11.294], [-1.18, -1.022, 9.102], [-2.064, 3.576, 9.102], [-2.949, 1.022, 9.102], [-3.834, -1.532, 9.102], [-4.718, -4.086, 9.102], [-3.834, 5.619, 9.102], [-4.718, 3.065, 9.102], [-5.603, 0.511, 9.102], [-6.488, -2.043, 9.102], [-0.295, 1.532, 9.102], [-7.372, 2.554, 9.102], [-1.18, 6.129, 9.102], [0.0, 0.0, 7.0], [-0.885, 4.597, 7.0], [-1.769, 2.043, 7.0], [-2.654, -0.511, 7.0], [-3.539, -3.065, 7.0], [-2.654, 6.64, 7.0], [-3.539, 4.086, 7.0], [-4.424, 1.532, 7.0], [-5.308, -1.022, 7.0], [-6.193, -3.576, 7.0], [-6.193, 3.576, 7.0], [-7.078, 1.022, 7.0]]}, "structure_after_dft": {"cell_A": [[-1.769, 9.194, 0.0], [-7.078, -6.129, 0.0], [0.0, 0.0, 28.907]], "symbols": ["Mo", "Te", "Te", "Mo", "Te", "Te", "Mo", "Te", "Te", "Mo", "Te", "Te", "Mo", "Te", "Te", "Mo", "Te", "Te", "Mo", "Te", "Te", "Os", "Os", "Os", "Os", "Os", "Os", "Os", "Os", "Os", "Os", "Os", "Os", "Os", "Os", "Os", "Os", "Os", "Os", "Os", "Os", "Os", "Os", "Os", "Os", "Os", "Os", "Os", "Os", "Os", "Os", "Os", "Os", "Os", "Os", "Os", "Os", "Os", "Os", "Os", "Os", "Os", "Os", "Os", "Os", "Os", "Os", "Os", "Os", "Os", "Os", "Os", "Os", "Os", "Os", "Os", "Os", "Os", "Os", "Os", "Os"], "positions_A": [[-6.248, -3.561, 19.915], [-6.271, -1.538, 21.748], [-6.202, -1.471, 18.163], [-8.043, -0.487, 19.97], [-8.034, 1.52, 21.799], [-7.976, 1.52, 18.141], [-4.454, -0.48, 20.041], [-4.485, 1.542, 21.863], [-4.474, 1.544, 18.289], [-6.253, 2.526, 20.041], [-6.258, 4.633, 21.749], [-6.229, 4.533, 18.176], [-0.929, -0.518, 19.98], [-0.911, 1.543, 21.757], [-1.02, 1.574, 18.195], [-2.744, 2.587, 20.053], [-2.723, 4.644, 21.8], [-2.765, 4.583, 18.171], [-4.466, 5.652, 19.976], [-4.452, 7.677, 21.797], [-4.474, 7.738, 18.167], [0.014, 0.005, 15.562], [-0.881, 4.58, 15.564], [-1.73, 2.028, 15.609], [-2.66, -0.529, 15.591], [-3.554, -3.056, 15.562], [-2.653, 6.639, 15.565], [-3.521, 4.094, 15.592], [-4.426, 1.532, 15.626], [-5.338, -1.049, 15.6], [-6.19, -3.576, 15.542], [-6.199, 3.617, 15.604], [-7.088, 1.033, 15.586], [-1.18, -1.022, 13.496], [-2.064, 3.576, 13.496], [-2.949, 1.022, 13.496], [-3.834, -1.532, 13.496], [-4.718, -4.086, 13.496], [-3.834, 5.619, 13.496], [-4.718, 3.065, 13.496], [-5.603, 0.511, 13.496], [-6.488, -2.043, 13.496], [-0.295, 1.532, 13.496], [-7.372, 2.554, 13.496], [-1.18, 6.129, 13.496], [0.0, 0.0, 11.313], [-0.885, 4.597, 11.313], [-1.769, 2.043, 11.313], [-2.654, -0.511, 11.313], [-3.539, -3.065, 11.313], [-2.654, 6.64, 11.313], [-3.539, 4.086, 11.313], [-4.424, 1.532, 11.313], [-5.308, -1.022, 11.313], [-6.193, -3.576, 11.313], [-6.193, 3.576, 11.313], [-7.078, 1.022, 11.313], [-1.18, -1.022, 9.118], [-2.064, 3.576, 9.118], [-2.949, 1.022, 9.118], [-3.834, -1.532, 9.118], [-4.718, -4.086, 9.118], [-3.834, 5.619, 9.118], [-4.718, 3.065, 9.118], [-5.603, 0.511, 9.118], [-6.488, -2.043, 9.118], [-0.295, 1.532, 9.118], [-7.372, 2.554, 9.118], [-1.18, 6.129, 9.118], [0.0, 0.0, 7.043], [-0.885, 4.597, 7.043], [-1.769, 2.043, 7.043], [-2.654, -0.511, 7.043], [-3.539, -3.065, 7.043], [-2.654, 6.64, 7.043], [-3.539, 4.086, 7.043], [-4.424, 1.532, 7.043], [-5.308, -1.022, 7.043], [-6.193, -3.576, 7.043], [-6.193, 3.576, 7.043], [-7.078, 1.022, 7.043]]}}, {"contact_thickness": "6 planes", "contact_strains": [-0.0104, -0.0104], "area_A2": 75.92, "weight": 0.5, "values": {"electron_barrier_eV": 0.744, "hole_barrier_eV": 0.632, "work_function_of_slab_underside_eV": 5.508, "vacuum_level_change_on_adding_sheet_eV": -1.144, "rigid_work_of_separation_J_per_m2": 1.536, "spacing_between_outer_planes_A": 2.575}, "largest_force_eV_per_A": 0.022, "structure_from_learned_potential": {"cell_A": [[-1.769, 9.194, 0.0], [-7.078, -6.129, 0.0], [0.0, 0.0, 31.086]], "symbols": ["Mo", "Te", "Te", "Mo", "Te", "Te", "Mo", "Te", "Te", "Mo", "Te", "Te", "Mo", "Te", "Te", "Mo", "Te", "Te", "Mo", "Te", "Te", "Os", "Os", "Os", "Os", "Os", "Os", "Os", "Os", "Os", "Os", "Os", "Os", "Os", "Os", "Os", "Os", "Os", "Os", "Os", "Os", "Os", "Os", "Os", "Os", "Os", "Os", "Os", "Os", "Os", "Os", "Os", "Os", "Os", "Os", "Os", "Os", "Os", "Os", "Os", "Os", "Os", "Os", "Os", "Os", "Os", "Os", "Os", "Os", "Os", "Os", "Os", "Os", "Os", "Os", "Os", "Os", "Os", "Os", "Os", "Os", "Os", "Os", "Os", "Os", "Os", "Os", "Os", "Os", "Os", "Os", "Os", "Os"], "positions_A": [[-13.297, -3.577, 22.274], [-13.318, -1.505, 24.022], [-13.314, -1.58, 20.41], [-15.074, -0.5, 22.202], [-15.086, 1.526, 24.016], [-15.019, 1.567, 20.413], [-11.568, -0.488, 22.219], [-11.505, 1.553, 24.016], [-11.529, 1.61, 20.432], [-13.299, 2.586, 22.275], [-13.308, 4.609, 24.086], [-13.304, 4.611, 20.494], [-7.999, -0.526, 22.216], [-8.002, 1.513, 24.018], [-7.946, 1.511, 20.419], [-9.738, 2.586, 22.22], [-9.746, 4.611, 24.022], [-9.818, 4.652, 20.426], [-11.559, 5.635, 22.28], [-11.56, 7.698, 24.02], [-11.597, 7.649, 20.429], [0.004, 0.002, 17.746], [-0.884, 4.591, 17.746], [-1.744, 2.032, 17.787], [-2.654, -0.533, 17.789], [-3.545, -3.062, 17.746], [-2.655, 6.639, 17.739], [-3.522, 4.096, 17.788], [-4.425, 1.531, 17.824], [-5.329, -1.039, 17.783], [-6.192, -3.576, 17.726], [-6.198, 3.6, 17.783], [-7.095, 1.03, 17.786], [-1.18, -1.022, 15.672], [-2.064, 3.576, 15.672], [-2.949, 1.022, 15.672], [-3.834, -1.532, 15.672], [-4.718, -4.086, 15.672], [-3.834, 5.619, 15.672], [-4.718, 3.065, 15.672], [-5.603, 0.511, 15.672], [-6.488, -2.043, 15.672], [-0.295, 1.532, 15.672], [-7.372, 2.554, 15.672], [-1.18, 6.129, 15.672], [0.0, 0.0, 13.469], [-0.885, 4.597, 13.469], [-1.769, 2.043, 13.469], [-2.654, -0.511, 13.469], [-3.539, -3.065, 13.469], [-2.654, 6.64, 13.469], [-3.539, 4.086, 13.469], [-4.424, 1.532, 13.469], [-5.308, -1.022, 13.469], [-6.193, -3.576, 13.469], [-6.193, 3.576, 13.469], [-7.078, 1.022, 13.469], [-1.18, -1.022, 11.299], [-2.064, 3.576, 11.299], [-2.949, 1.022, 11.299], [-3.834, -1.532, 11.299], [-4.718, -4.086, 11.299], [-3.834, 5.619, 11.299], [-4.718, 3.065, 11.299], [-5.603, 0.511, 11.299], [-6.488, -2.043, 11.299], [-0.295, 1.532, 11.299], [-7.372, 2.554, 11.299], [-1.18, 6.129, 11.299], [0.0, 0.0, 9.1], [-0.885, 4.597, 9.1], [-1.769, 2.043, 9.1], [-2.654, -0.511, 9.1], [-3.539, -3.065, 9.1], [-2.654, 6.64, 9.1], [-3.539, 4.086, 9.1], [-4.424, 1.532, 9.1], [-5.308, -1.022, 9.1], [-6.193, -3.576, 9.1], [-6.193, 3.576, 9.1], [-7.078, 1.022, 9.1], [-1.18, -1.022, 7.0], [-2.064, 3.576, 7.0], [-2.949, 1.022, 7.0], [-3.834, -1.532, 7.0], [-4.718, -4.086, 7.0], [-3.834, 5.619, 7.0], [-4.718, 3.065, 7.0], [-5.603, 0.511, 7.0], [-6.488, -2.043, 7.0], [-0.295, 1.532, 7.0], [-7.372, 2.554, 7.0], [-1.18, 6.129, 7.0]]}, "structure_after_dft": {"cell_A": [[-1.769, 9.194, 0.0], [-7.078, -6.129, 0.0], [0.0, 0.0, 31.086]], "symbols": ["Mo", "Te", "Te", "Mo", "Te", "Te", "Mo", "Te", "Te", "Mo", "Te", "Te", "Mo", "Te", "Te", "Mo", "Te", "Te", "Mo", "Te", "Te", "Os", "Os", "Os", "Os", "Os", "Os", "Os", "Os", "Os", "Os", "Os", "Os", "Os", "Os", "Os", "Os", "Os", "Os", "Os", "Os", "Os", "Os", "Os", "Os", "Os", "Os", "Os", "Os", "Os", "Os", "Os", "Os", "Os", "Os", "Os", "Os", "Os", "Os", "Os", "Os", "Os", "Os", "Os", "Os", "Os", "Os", "Os", "Os", "Os", "Os", "Os", "Os", "Os", "Os", "Os", "Os", "Os", "Os", "Os", "Os", "Os", "Os", "Os", "Os", "Os", "Os", "Os", "Os", "Os", "Os", "Os", "Os"], "positions_A": [[-13.782, -3.454, 22.147], [-13.761, -1.358, 23.88], [-13.759, -1.403, 20.251], [-15.546, -0.321, 22.117], [-15.558, 1.711, 23.918], [-15.569, 1.719, 20.262], [-11.993, -0.322, 22.098], [-11.982, 1.715, 23.917], [-11.932, 1.803, 20.374], [-13.779, 2.746, 22.163], [-13.792, 4.758, 23.989], [-13.716, 4.759, 20.427], [-8.467, -0.295, 22.134], [-8.439, 1.698, 23.972], [-8.443, 1.705, 20.188], [-10.154, 2.756, 22.183], [-10.184, 4.79, 23.983], [-10.274, 4.812, 20.431], [-12.002, 5.794, 22.237], [-12.011, 7.892, 23.946], [-12.016, 7.785, 20.388], [0.004, -0.007, 17.743], [-0.866, 4.583, 17.754], [-1.75, 2.028, 17.786], [-2.684, -0.528, 17.774], [-3.555, -3.053, 17.731], [-2.65, 6.644, 17.744], [-3.528, 4.114, 17.776], [-4.442, 1.537, 17.785], [-5.323, -1.041, 17.747], [-6.169, -3.585, 17.74], [-6.18, 3.608, 17.752], [-7.087, 1.031, 17.747], [-1.18, -1.022, 15.666], [-2.064, 3.576, 15.666], [-2.949, 1.022, 15.666], [-3.834, -1.532, 15.666], [-4.718, -4.086, 15.666], [-3.834, 5.619, 15.666], [-4.718, 3.065, 15.666], [-5.603, 0.511, 15.666], [-6.488, -2.043, 15.666], [-0.295, 1.532, 15.666], [-7.372, 2.554, 15.666], [-1.18, 6.129, 15.666], [0.0, 0.0, 13.514], [-0.885, 4.597, 13.514], [-1.769, 2.043, 13.514], [-2.654, -0.511, 13.514], [-3.539, -3.065, 13.514], [-2.654, 6.64, 13.514], [-3.539, 4.086, 13.514], [-4.424, 1.532, 13.514], [-5.308, -1.022, 13.514], [-6.193, -3.576, 13.514], [-6.193, 3.576, 13.514], [-7.078, 1.022, 13.514], [-1.18, -1.022, 11.3], [-2.064, 3.576, 11.3], [-2.949, 1.022, 11.3], [-3.834, -1.532, 11.3], [-4.718, -4.086, 11.3], [-3.834, 5.619, 11.3], [-4.718, 3.065, 11.3], [-5.603, 0.511, 11.3], [-6.488, -2.043, 11.3], [-0.295, 1.532, 11.3], [-7.372, 2.554, 11.3], [-1.18, 6.129, 11.3], [0.0, 0.0, 9.138], [-0.885, 4.597, 9.138], [-1.769, 2.043, 9.138], [-2.654, -0.511, 9.138], [-3.539, -3.065, 9.138], [-2.654, 6.64, 9.138], [-3.539, 4.086, 9.138], [-4.424, 1.532, 9.138], [-5.308, -1.022, 9.138], [-6.193, -3.576, 9.138], [-6.193, 3.576, 9.138], [-7.078, 1.022, 9.138], [-1.18, -1.022, 7.06], [-2.064, 3.576, 7.06], [-2.949, 1.022, 7.06], [-3.834, -1.532, 7.06], [-4.718, -4.086, 7.06], [-3.834, 5.619, 7.06], [-4.718, 3.065, 7.06], [-5.603, 0.511, 7.06], [-6.488, -2.043, 7.06], [-0.295, 1.532, 7.06], [-7.372, 2.554, 7.06], [-1.18, 6.129, 7.06]]}}], "notes_on_the_results": {"notes": ["the sheet is chemically bound, by over 1 J/m², so mixed states may lie in its gap, and the barriers only say where the free sheet's edges would lie"]}, "run_times": ["starting structure from the learned potential PET-MAD, 2 runs (81 to 93 atoms): 63 to 69 s each on 16 vCPUs (AMD EPYC).", "r²SCAN+rVV10 relaxation in our DFT code, 2 runs (81 to 93 atoms): 399 to 4,209 s each on 16 vCPUs (AMD EPYC, Intel Xeon).", "r²SCAN+rVV10 single point in our DFT code, 2 runs (81 to 93 atoms): 211 to 255 s each on 60 vCPUs (AMD EPYC).", "r²SCAN+rVV10 single points on the whole and its two parts in our DFT code, 2 runs (81 to 93 atoms): 176 to 200 s each on 16 vCPUs (AMD EPYC)."]}